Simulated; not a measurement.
{"series": "added S (1 for each (1×1) cell), on bare close-packed faces of the class: metal", "what_changes": "the material, and with it the slab's cell and thickness", "about": "These values are gathered from the members' own records, and the series may have further members that aren't given here. A pair of members is compared in the methods that have both. The methods disagree on it if two put it in opposite orders, each by more than any stated margin, and it's otherwise too close to tell if one is within that margin. Signs are counted likewise. A percentage is null where the mean size is within the margin. Agreement between methods doesn't show that they're right.", "quantities": [{"quantity": "the mean energy of 1/2 S₂(g) → S(surface), in eV", "methods_and_checks": [{"for": ["bare Ag(111), at 13.9 per nm²", "bare Al(111), at 14.5 per nm²", "bare Cu(111), at 18.2 per nm²", "bare Ir(111), at 15.7 per nm²", "bare Pd(111), at 15.3 per nm²", "bare Rh(111), at 16.1 per nm²", "bare Ru(0001), at 15.9 per nm²"], "about": "r²SCAN+rVV10, on the lowest structures that a search on learned potentials and DFT's relaxations found. A mean or a change counts from the starting surface. RPBE and rev-vdW-DF2 are single points on the r²SCAN+rVV10 structures and lattice, and of those only rev-vdW-DF2 has dispersion. The cell keeps the untreated lattice, so a modified layer can be strained. Energies have no zero-point, thermal or spin–orbit terms, and none is a barrier. Against measurements, r²SCAN+rVV10 overbound atoms on metals by a mean 12% of their bonds (28% for halogens), where RPBE erred by 5%, and its shifts of levels were off by 38%. Both missed our marks."}, {"for": ["bare Ni(111), at 19.2 per nm²"], "about": "r²SCAN+rVV10, on the lowest structures that a search on learned potentials and DFT's relaxations found. A mean or a change counts from the starting surface. The cell keeps the untreated lattice, so a modified layer can be strained. Energies have no zero-point, thermal or spin–orbit terms, and none is a barrier. Against measurements, r²SCAN+rVV10 overbound atoms on metals by a mean 12% of their bonds (28% for halogens), where RPBE erred by 5%, and its shifts of levels were off by 38%. Both missed our marks."}], "members": [{"member": "bare Ag(111), at 13.9 per nm²", "note": "Back bonds broken in the cell: 62. Added atoms that lie beneath a neighbour: 7. Atoms other than H, N, O, S and halogens that lie over 1.2 Å from the starting places that they best match: 11 Ag (up to 6.0 Å; 9 lifted by over 1.5 Å, and at most 5.6). With so many moved, another matching of the atoms could give far fewer broken and new bonds. New bonds among the surface's own atoms: 9 Ag–Ag.", "r²SCAN+rVV10": -1.1, "RPBE": -0.57, "rev-vdW-DF2": -0.96}, {"member": "bare Al(111), at 14.5 per nm²", "note": "Back bonds broken in the cell: 51. Added atoms that lie beneath a neighbour: 5. Atoms other than H, N, O, S and halogens that lie over 1.2 Å from the starting places that they best match: 8 Al (up to 4.5 Å; 7 lifted by over 1.5 Å, and at most 3.2). With so many moved, another matching of the atoms could give far fewer broken and new bonds. New bonds among the surface's own atoms: 1 Al–Al.", "r²SCAN+rVV10": -2.64, "RPBE": -2.09, "rev-vdW-DF2": -2.59}, {"member": "bare Cu(111), at 18.2 per nm²", "note": "Back bonds broken in the cell: 61. Added atoms that lie beneath a neighbour: 7. Atoms other than H, N, O, S and halogens that lie over 1.2 Å from the starting places that they best match: 10 Cu (up to 5.7 Å; 8 lifted by over 1.5 Å, and at most 5.6). With so many moved, another matching of the atoms could give far fewer broken and new bonds. New bonds among the surface's own atoms: 5 Cu–Cu.", "r²SCAN+rVV10": -1.51, "RPBE": -0.94, "rev-vdW-DF2": -1.37}, {"member": "bare Ir(111), at 15.7 per nm²", "note": "Back bonds broken in the cell: 33. Added atoms that lie beneath a neighbour: 6. Atoms other than H, N, O, S and halogens that lie over 1.2 Å from the starting places that they best match: 6 Ir (up to 3.8 Å; 4 lifted by over 1.5 Å, and at most 3.4).", "r²SCAN+rVV10": -1.59, "RPBE": -0.95, "rev-vdW-DF2": -1.48}, {"member": "bare Ni(111), at 19.2 per nm²", "note": "Back bonds broken in the cell: 46. Added atoms that lie beneath a neighbour: 5. Atoms other than H, N, O, S and halogens that lie over 1.2 Å from the starting places that they best match: 11 Ni (up to 3.4 Å; 6 lifted by over 1.5 Å, and at most 3.1). With so many moved, another matching of the atoms could give far fewer broken and new bonds. New bonds among the surface's own atoms: 5 Ni–Ni. Its own record lists a doubt.", "r²SCAN+rVV10": -1.9, "RPBE": -1.32, "rev-vdW-DF2": -1.88}, {"member": "bare Pd(111), at 15.3 per nm²", "note": "Back bonds broken in the cell: 43. Added atoms that lie beneath a neighbour: 6. Atoms other than H, N, O, S and halogens that lie over 1.2 Å from the starting places that they best match: 11 Pd (up to 3.1 Å; 9 lifted by over 1.5 Å, and at most 2.8). With so many moved, another matching of the atoms could give far fewer broken and new bonds. New bonds among the surface's own atoms: 9 Pd–Pd. Its own record lists a doubt.", "r²SCAN+rVV10": -1.82, "RPBE": -1.2, "rev-vdW-DF2": -1.75}, {"member": "bare Rh(111), at 16.1 per nm²", "note": "Back bonds broken in the cell: 38. Added atoms that lie beneath a neighbour: 5. Atoms other than H, N, O, S and halogens that lie over 1.2 Å from the starting places that they best match: 8 Rh (up to 3.7 Å; 6 lifted by over 1.5 Å, and at most 2.6). With so many moved, another matching of the atoms could give far fewer broken and new bonds. New bonds among the surface's own atoms: 5 Rh–Rh. Its own record lists a doubt.", "r²SCAN+rVV10": -2.11, "RPBE": -1.44, "rev-vdW-DF2": -1.97}, {"member": "bare Ru(0001), at 15.9 per nm²", "note": "Back bonds broken in the cell: 23. Added atoms that lie beneath a neighbour: 5. Atoms other than H, N, O, S and halogens that lie over 1.2 Å from the starting places that they best match: 6 Ru (up to 2.3 Å; 6 lifted by over 1.5 Å, and at most 2.1).", "r²SCAN+rVV10": -2.08, "RPBE": -1.4, "rev-vdW-DF2": -1.95}], "agreement": {"margin": 0.03, "all methods": {"on_each_member's_sign": {"agree": 8, "disagree": 0}, "on_each_pair's_order": {"agree": 26, "disagree": 0, "too_close_to_tell": 2}}, "RPBE against r²SCAN+rVV10": {"on_each_member's_sign": {"agree": 8, "disagree": 0}, "on_each_pair's_order": {"agree": 26, "disagree": 0, "too_close_to_tell": 2}, "mean_difference": 0.605, "mean_absolute_difference_as_percent_of_the_mean_size": 32.8, "mean_absolute_difference_in_changes_between_members_as_percent_of_their_mean_size": 12.4}, "rev-vdW-DF2 against r²SCAN+rVV10": {"on_each_member's_sign": {"agree": 8, "disagree": 0}, "on_each_pair's_order": {"agree": 27, "disagree": 0, "too_close_to_tell": 1}, "mean_difference": 0.1, "mean_absolute_difference_as_percent_of_the_mean_size": 5.4, "mean_absolute_difference_in_changes_between_members_as_percent_of_their_mean_size": 9.9}}}, {"quantity": "the change of the work function, in eV", "methods_and_checks": [{"for": ["bare Ag(111), at 13.9 per nm²", "bare Al(111), at 14.5 per nm²", "bare Cu(111), at 18.2 per nm²", "bare Ir(111), at 15.7 per nm²", "bare Pd(111), at 15.3 per nm²", "bare Rh(111), at 16.1 per nm²", "bare Ru(0001), at 15.9 per nm²"], "about": "r²SCAN+rVV10, on the lowest structures that a search on learned potentials and DFT's relaxations found. A mean or a change counts from the starting surface. RPBE and rev-vdW-DF2 are single points on the r²SCAN+rVV10 structures and lattice, and of those only rev-vdW-DF2 has dispersion. The cell keeps the untreated lattice, so a modified layer can be strained. Energies have no zero-point, thermal or spin–orbit terms, and none is a barrier. Against measurements, r²SCAN+rVV10 overbound atoms on metals by a mean 12% of their bonds (28% for halogens), where RPBE erred by 5%, and its shifts of levels were off by 38%. Both missed our marks. A rebuilt layer's shift of levels depends on the structure that its search ended in, which all the methods share. In 76 such layers a second search moved it by a mean 22% (0.24 eV) in r²SCAN+rVV10, and by up to 2 eV, with a change of sign. It moved 78 plain overlayers' shifts by a mean 4%, and seven of those by 0.05 to 0.5 eV."}, {"for": ["bare Ni(111), at 19.2 per nm²"], "about": "r²SCAN+rVV10, on the lowest structures that a search on learned potentials and DFT's relaxations found. A mean or a change counts from the starting surface. The cell keeps the untreated lattice, so a modified layer can be strained. Energies have no zero-point, thermal or spin–orbit terms, and none is a barrier. Against measurements, r²SCAN+rVV10 overbound atoms on metals by a mean 12% of their bonds (28% for halogens), where RPBE erred by 5%, and its shifts of levels were off by 38%. Both missed our marks. A rebuilt layer's shift of levels depends on the structure that its search ended in, which all the methods share. In 76 such layers a second search moved it by a mean 22% (0.24 eV) in r²SCAN+rVV10, and by up to 2 eV, with a change of sign. It moved 78 plain overlayers' shifts by a mean 4%, and seven of those by 0.05 to 0.5 eV."}], "members": [{"member": "bare Ag(111), at 13.9 per nm²", "r²SCAN+rVV10": 0.87, "RPBE": 0.8, "rev-vdW-DF2": 0.67}, {"member": "bare Al(111), at 14.5 per nm²", "r²SCAN+rVV10": -0.13, "RPBE": -0.07, "rev-vdW-DF2": 0.0}, {"member": "bare Cu(111), at 18.2 per nm²", "r²SCAN+rVV10": 0.74, "RPBE": 0.73, "rev-vdW-DF2": 0.63}, {"member": "bare Ir(111), at 15.7 per nm²", "r²SCAN+rVV10": -0.12, "RPBE": -0.11, "rev-vdW-DF2": -0.25}, {"member": "bare Ni(111), at 19.2 per nm²", "note": "Its own record lists a doubt.", "r²SCAN+rVV10": 0.59, "RPBE": 0.32, "rev-vdW-DF2": 0.17}, {"member": "bare Pd(111), at 15.3 per nm²", "note": "Its own record lists a doubt.", "r²SCAN+rVV10": 0.19, "RPBE": 0.13, "rev-vdW-DF2": 0.0}, {"member": "bare Rh(111), at 16.1 per nm²", "note": "Its own record lists a doubt.", "r²SCAN+rVV10": -0.04, "RPBE": -0.04, "rev-vdW-DF2": -0.21}, {"member": "bare Ru(0001), at 15.9 per nm²", "r²SCAN+rVV10": 0.01, "RPBE": 0.03, "rev-vdW-DF2": -0.12}], "agreement": {"margin": 0.03, "RPBE against r²SCAN+rVV10": {"on_each_member's_sign": {"agree": 7, "disagree": 0, "too_close_to_tell": 1}, "on_each_pair's_order": {"agree": 26, "disagree": 0, "too_close_to_tell": 2}, "mean_difference": -0.04, "mean_absolute_difference_as_percent_of_the_mean_size": 18.6, "mean_absolute_difference_in_changes_between_members_as_percent_of_their_mean_size": 22.3}, "rev-vdW-DF2 against r²SCAN+rVV10": {"on_each_member's_sign": {"agree": 5, "disagree": 0, "too_close_to_tell": 3}, "on_each_pair's_order": {"agree": 24, "disagree": 2, "too_close_to_tell": 2}, "mean_difference": -0.152, "mean_absolute_difference_as_percent_of_the_mean_size": 55.0, "mean_absolute_difference_in_changes_between_members_as_percent_of_their_mean_size": 33.8}}}]}